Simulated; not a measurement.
{"property": "how strain changes a hop's barrier", "host": "zinc-blende GaP", "formula": "GaP", "defect": "Se on a site of P paired with a vacancy of P", "symbol": "Se_P–v_P", "method": "Plane-wave PAW DFT, in a supercell of 256 sites with one k-point away from Γ, Gaussian smearing of 0.01 eV and no symmetry, at 0 K and without vibrations, dispersion or spin–orbit coupling. The starts are the lowest form and the highest saddle of the lowest path for long-range travel that a search with elastic bands had found in r²SCAN, without strain and with an older build. That path keeps the vacancy within 5.4 Å of the guest. r²SCAN relaxed the atoms to 0.005 eV/Å without strain, and to 0.01 at each strain of the series. The saddle, to twice those forces, came from a minimum-mode search that tested its curvature and order once but not its ends, and was mostly followed by relaxations across that mode and our own Newton steps along it. HSE06 and PBEsol each moved the atoms again, without strain. Each method has its own lattice and elastic constants, and its cutoff's middle is 450 eV in r²SCAN, 390 eV in HSE06 and 390 eV in PBEsol. Each relaxed cell was searched for lower electronic states. A strained one starts from the unstrained structure and magnetic order, so another form may come lower under strain. Dipoles come from the stress less the perfect supercell's, averaged over the defect's own symmetry. Charged formation energies have Kumagai and Oba's correction, with r²SCAN's static permittivity and its slope in the strain. Their dipoles take the band edge's own slope, in place of the program's estimated offset. A barrier is a plain difference of energies.", "known_error": "This kind missed its check against measurements. The main methods missed five measured migration volumes, all small, by 93% of their mean size on average. Only one was in a host with a gap, germanium, where r²SCAN has the right sign but over twice the size. No saddle's anisotropy was checked. A migration volume can depend on the supercell's size, mostly in oxides and Ge. In r²SCAN a larger supercell changed 13 of 77 migration volumes by over 10% and 0.5 Å³, with a median of 19% among those. Ten of them were among the 32 in oxides, and two among the five in Ge.", "definitions": "Strain and stress are positive in tension. The conventional cell's a lies along x and its b in the plane of x and y, and tensors are listed as xx, yy, zz, yz, xz and xy. The elastic dipole is minus the formation energy's slope in the strain, with the atoms' chemical potentials fixed. The relaxation volume is that energy's slope in the pressure, where 1 Å³ is 6.24 meV/GPa. It's the crystal's change of volume at a fixed number of sites. An atom's listed neighbours are only its nearest, and may leave out bonds that are over about a tenth longer. So these volumes and the series leave out the new site that a vacancy's atom may take elsewhere, which its formation volume and enthalpy would include. A charged defect's values depend on where its electrons go, and have the Fermi level tied to the valence band's top unless they name the conduction band. Where a strain splits either edge, dipoles and slopes take its mean. The barrier is the saddle's energy over the lowest form's, which needn't lie beside it, and leaves out the defect's formation. The migration dipole is the saddle's less the mean over the lowest form's orientations, and a positive migration volume means that pressure raises the barrier. Under biaxial strain the crystal is a film on the named plane with a free face, and under uniaxial stress a bar along the named direction with free sides, both by linear elasticity. Slopes are for the printed orientation under each equivalent plane or direction. The series takes at each sign the one that lowers the energy most, as if the defect could turn, and does so for the form and the saddle separately, so it gives the easiest copy of this hop, which needn't be enough for long-range travel. The barrier's slopes hold only while a strain splits the lowest form's orientations by less than kT.", "notes": ["Another saddle on the path lay within 0.15 eV of this one, and could become the highest under strain.", "This charge needn't be the stable one at a given Fermi level.", "At a biaxial strain of -2% in r²SCAN, the lowest form may have changed its form, as an atom moved 0.33 Å."], "host_crystal": {"space_group": "F-43m", "a_b_c_Å": {"r²SCAN": [5.452, 5.452, 5.452], "HSE06": [5.465, 5.465, 5.465], "PBEsol": [5.438, 5.438, 5.438]}, "volume_per_atom_Å3": {"r²SCAN": 20.26, "HSE06": 20.4, "PBEsol": 20.1}, "bulk_modulus_GPa": {"r²SCAN": 88, "HSE06": 88, "PBEsol": 85}, "elastic_constants_in_r²SCAN_GPa": {"C11": 142, "C12": 61, "C44": 73}, "band_gap_eV": {"r²SCAN": 1.85, "HSE06": 2.27, "PBEsol": 1.46}, "gap_under_pressure_meV_per_GPa": {"r²SCAN": -19.1, "HSE06": -20.1, "PBEsol": -21.1}}, "lowest_form": {"charge": -2, "net_spin_μB": 0, "structure_in_r²SCAN": {"point_group_within_0.04_Å": "m", "in_words": "One Se has 3 Ga at 2.46 to 2.47 Å, and lies on a site of P, which in the perfect crystal has 4 neighbours at a mean 2.36 Å. One Ga has 3 Ga at 2.37 to 2.38 Å, and lies on a site of P, which in the perfect crystal has 4 neighbours at a mean 2.36 Å. A site of Ga, which in the perfect crystal has 4 neighbours at a mean 2.36 Å, is empty, with 2 P at 2.15 Å, 1 Se at 2.24 Å and 1 Ga at 2.32 Å from its middle.", "nearest_atoms_Å": ["Se -1.30 -1.30 -0.46", "Ga 1.33 1.33 -0.42", "P 1.28 -1.24 2.08", "P -1.24 1.28 2.08", "Ga 2.67 2.67 1.01", "Ga -0.14 2.65 -1.76", "Ga 2.65 -0.14 -1.76", "Ga -2.81 0.00 -1.90", "Ga 0.00 -2.81 -1.90", "Ga -2.77 -2.77 0.89"]}, "Bader_charges_and_volumes_in_r²SCAN": "Se -0.76 e and 30.4 Å³; Ga +0.16 e and 22.4 Å³; the perfect host's Ga +0.92 e and 14.7 Å³; the perfect host's P -0.92 e and 25.8 Å³", "elastic_dipole_eV": {"r²SCAN": [-0.1, -0.1, -1.7, 5.2, 5.2, -4.6], "HSE06": [0.1, 0.1, -1.5, 5.2, 5.2, -4.5], "PBEsol": [-3.2, -3.2, -5.4, 5.9, 5.9, -4.4]}, "relaxation_volume_Å3": {"r²SCAN": -1.1, "HSE06": -0.7, "PBEsol": -7.5}, "relaxation_volume_with_the_Fermi_level_at_the_conduction_band_Å3": {"r²SCAN": 5.0, "HSE06": 5.7, "PBEsol": -0.7}}, "saddle": {"charge": -2, "net_spin_μB": 0, "structure_in_r²SCAN": {"point_group_within_0.04_Å": "1", "in_words": "One Se has 4 Ga at 2.50 to 2.54 Å, and lies on a site of P, which in the perfect crystal has 4 neighbours at a mean 2.36 Å. One Ga lies between the sites, with 1 P at 2.48 Å, 2 Ga at 2.61 to 2.64 Å and 2 P at 2.76 to 2.87 Å. One Ga lies between the sites, with 2 P at 2.27 to 2.35 Å, 1 Ga at 2.47 Å and 1 Se at 2.54 Å. A site of P, which in the perfect crystal has 4 neighbours at a mean 2.36 Å, is empty, with 2 Ga at 2.09 to 2.16 Å from its middle. A site of Ga, which in the perfect crystal has 4 neighbours at a mean 2.36 Å, is empty, with 3 P at 2.13 to 2.26 Å from its middle. A site of Ga, which in the perfect crystal has 4 neighbours at a mean 2.36 Å, is empty, with 1 P at 2.21 Å, 1 Se at 2.41 Å and 1 P at 2.42 Å from its middle. The host's other largest moves are P by 0.77 Å, Ga by 0.36 Å, Ga by 0.36 Å and Ga by 0.31 Å.", "nearest_atoms_Å": ["Se -0.25 2.12 1.45", "Ga 2.03 1.44 0.54", "Ga -1.07 -1.59 -0.84", "Ga -1.61 0.51 -2.35", "P -0.26 -3.21 1.24", "P -2.82 -0.70 1.26", "Ga 0.97 -2.08 -2.39", "P 2.05 1.61 -1.73", "P -2.83 -3.26 -1.36", "P 2.58 -0.65 1.46", "Ga 3.69 3.26 0.34", "Ga 1.20 3.55 2.90", "Ga -1.71 3.54 -0.02", "Ga -1.73 0.59 2.83"]}, "Bader_charges_and_volumes_in_r²SCAN": "Se -0.83 e and 29.9 Å³; Ga +0.54 e and 19.9 Å³; Ga +0.57 e and 16.3 Å³", "elastic_dipole_eV": {"r²SCAN": [-2.2, -3.4, -0.5, 10.3, 9.1, -10.8], "HSE06": [-2.1, -3.3, -0.6, 10.3, 8.8, -10.6], "PBEsol": [-4.0, -5.0, -3.3, 8.6, 7.8, -10.0]}, "relaxation_volume_Å3": {"r²SCAN": -3.7, "HSE06": -3.6, "PBEsol": -7.7}, "relaxation_volume_with_the_Fermi_level_at_the_conduction_band_Å3": {"r²SCAN": 2.4, "HSE06": 2.8, "PBEsol": -0.9}}, "hop": {"largest_moves_between_its_ends": "P by (1.0, 1.0, 0.6) Å", "barrier_eV": {"r²SCAN": 3.07, "HSE06": 3.06, "PBEsol": 2.54}, "migration_dipole_eV": {"r²SCAN": [-1.6, -2.8, 0.1, 10.3, 9.1, -10.8], "HSE06": [-1.6, -2.9, -0.2, 10.3, 8.8, -10.6], "PBEsol": [-0.1, -1.0, 0.7, 8.6, 7.8, -10.0]}, "migration_volume_Å3": {"r²SCAN": -2.6, "HSE06": -2.8, "PBEsol": -0.2}, "slopes_of_the_barrier": {"meV_per_%_of_biaxial_strain": {"(0 0 1)": {"r²SCAN": 45, "HSE06": 43, "PBEsol": 17}, "(0 1 0)": {"r²SCAN": -9, "HSE06": -6, "PBEsol": -15}, "(1 0 0)": {"r²SCAN": 13, "HSE06": 16, "PBEsol": 2}}, "meV_per_%_of_strain_under_uniaxial_stress": {"[1 1 0]": {"r²SCAN": 132, "HSE06": 130, "PBEsol": 111}, "[1 -1 0]": {"r²SCAN": -88, "HSE06": -87, "PBEsol": -94}, "[1 0 -1]": {"r²SCAN": 88, "HSE06": 87, "PBEsol": 73}, "[0 1 1]": {"r²SCAN": -99, "HSE06": -98, "PBEsol": -87}, "[0 1 -1]": {"r²SCAN": 112, "HSE06": 114, "PBEsol": 89}, "[1 0 1]": {"r²SCAN": -97, "HSE06": -93, "PBEsol": -88}}}, "classical_rates_with_an_assumed_prefactor_of_1e13_per_s": {"at_400_°C": {"log10_of_hops_per_s": {"r²SCAN": -10.0, "HSE06": -9.9, "PBEsol": -6.0}, "factor_at_1_GPa_of_pressure": {"r²SCAN": 1.3, "HSE06": 1.4, "PBEsol": 1.0}, "range_of_the_methods_in_decades": 3.9}}}, "agreement_of_the_methods": "Each of the defect's volumes and slopes has 3 methods. Of the 14 that aren't close to zero, they differ on the sign of 2 (the volume of the lowest form at the conduction band and the volume of the saddle at the conduction band), and their range is a median 56% of the largest size.", "series_in_r²SCAN": {"hydrostatic_pressure": {"volume_change_%": [-1.5, 0.0, 1.5], "pressure_GPa": [1.36, 0.0, -1.27], "lowest_form": {"mean_distance_from_Se_to_its_3_nearest_Ga_Å": [2.453, 2.463, 2.472]}, "saddle": {"mean_distance_from_Se_to_its_4_nearest_Ga_Å": [2.507, 2.521, 2.537], "mean_distance_from_an_empty_site_of_P_to_its_neighbours_less_any_that_has_left_its_site_Å": [2.097, 2.126, 2.158]}, "barrier_eV": [3.05, 3.07, 3.092]}, "biaxial_strain_on_(0 0 1)_unless_another_is_named": {"strain_%": [-2.0, -1.0, 0.0, 1.0, 2.0], "stress_GPa": [-3.24, -1.57, 0.0, 1.46, 2.83], "volume_change_per_unit_strain": 1.15, "lowest_form": {"plane": ["(0 1 0)", "(0 1 0)", null, "(0 0 1)", "(0 0 1)"], "mean_distance_from_Se_to_its_3_nearest_Ga_Å": [2.445, 2.454, 2.463, 2.468, 2.475]}, "saddle": {"plane": ["(0 0 1)", "(0 0 1)", null, "(0 1 0)", "(0 1 0)"], "mean_distance_from_Se_to_its_4_nearest_Ga_Å": [2.495, 2.508, 2.521, 2.537, 2.553], "mean_distance_from_an_empty_site_of_P_to_its_neighbours_less_any_that_has_left_its_site_Å": [2.099, 2.113, 2.126, 2.16, 2.195]}, "barrier_eV": [3.046, 3.043, 3.07, 3.076, 3.071]}, "uniaxial_stress_along_[1 1 0]_unless_another_is_named": {"strain_%": [-1.0, 0.0, 1.0], "stress_GPa": [-1.52, 0.0, 1.45], "volume_change_per_unit_strain": 0.56, "lowest_form": {"direction": ["[1 0 -1]", null, "[1 -1 0]"], "mean_distance_from_Se_to_its_3_nearest_Ga_Å": [2.457, 2.463, 2.468]}, "saddle": {"direction": ["[1 1 0]", null, "[0 1 1]"], "mean_distance_from_Se_to_its_4_nearest_Ga_Å": [2.514, 2.521, 2.523], "mean_distance_from_an_empty_site_of_P_to_its_neighbours_less_any_that_has_left_its_site_Å": [2.131, 2.126, 2.145]}, "barrier_eV": [3.003, 3.07, 3.016]}}, "run_times": ["r²SCAN relaxation and search for lower states of the perfect supercell, in the DFT code (256 atoms): 176 s on 32 vCPUs (AMD EPYC).", "r²SCAN relaxation and search for lower states, in the DFT code (255 atoms): 330 s on 32 vCPUs (Intel Xeon 6975P-C).", "r²SCAN relaxations and searches for lower states under strain of the perfect supercell, in the DFT code, 7 runs (256 atoms): 302 to 649 s each on 32 vCPUs (AMD EPYC).", "r²SCAN relaxations and searches for lower states under strain, in the DFT code (255 atoms): 2,397 s on 32 vCPUs (AMD EPYC 9755).", "r²SCAN saddle search and search for lower states, in the DFT code (255 atoms): 2,164 s on 32 vCPUs (Intel Xeon 6975P-C).", "r²SCAN saddle searches and searches for lower states under strain, in the DFT code (255 atoms): 2,971 s on 32 vCPUs (AMD EPYC 9755).", "HSE06 relaxation and search for lower states of the perfect supercell, in the DFT code (256 atoms): 56 s on one H200.", "HSE06 relaxation and search for lower states, in the DFT code (255 atoms): 70 s on one H100.", "HSE06 saddle search and search for lower states, in the DFT code (255 atoms): 84 s on one H100.", "PBEsol relaxation and search for lower states of the perfect supercell, in the DFT code (256 atoms): 196 s on 16 vCPUs (AMD EPYC).", "PBEsol relaxation and search for lower states, in the DFT code (255 atoms): 417 s on 16 vCPUs (AMD EPYC 9755).", "PBEsol saddle search and search for lower states, in the DFT code (255 atoms): 532 s on 16 vCPUs (Intel Xeon 6975P-C)."]}